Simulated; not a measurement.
{"formula": "SrYAuSe3", "space_group": "Cmcm", "property": "relaxed structure and formation energy", "method": {"name": "r²SCAN+rVV10", "program": "dft"}, "notes": ["A learned potential took the relaxation's first steps, and DFT finished it. No distortion of lower symmetry was looked for, except any that an order of spins or orbitals brings, so the crystal may be unstable against one.", "The values with spin–orbit coupling rest on a further run, with no atom moved. All the others leave it out.", "The hull is built from a list of measured and predicted phases of these elements, in the same method. Most of those were relaxed by a learned potential and then loosely by DFT, which in a few left the potential's cell as it was.", "In our tests the cohesive energies of 22 transition metals missed by 0.4 eV per atom on average, and a compound carries its elements' errors in proportion.", "A label such as Se1 counts that element's sites, in the structure's order.", "The formation energy is relative to fcc Sr (ferromagnetic in r²SCAN+rVV10, unlike the real metal; the moments lower that metal by about 8 meV per Sr atom), hcp Y (ferromagnetic in r²SCAN+rVV10, unlike the real metal; the moments lower that metal by about 40 meV per Y atom), fcc Au and trigonal Se.", "Our list of phases has no other structure of this formula, so none was compared.", "The gap in r²SCAN+rVV10 is typically 20 to 30% too narrow, by our tests."], "values": {"formation_energy_eV_per_atom": -1.694, "energy_above_hull_meV_per_atom": 50, "cohesive_energy_eV_per_atom": 4.73, "band_gap_eV": 1.55, "gap_is_direct": true, "least_direct_gap_eV": 1.55, "density_g_per_cm3": 6.75, "volume_Å3_per_atom": 25.01, "magnetic_order": "none", "formation_energy_with_spin_orbit_eV_per_atom": -1.691, "band_gap_with_spin_orbit_eV": 1.48, "least_direct_gap_with_spin_orbit_eV": 1.48, "dimensions_of_bonding": 3, "is_polar": false, "nearest_neighbours_Å": {"Au–Se": 2.58, "Y–Se": 2.91, "Sr–Se": 3.09}, "neighbours": {"Sr": "8 Se (2 at 3.09, 4 at 3.23 and 2 at 3.58 Å) and 2 Au at 3.53 Å", "Y": "6 Se (4 at 2.91 and 2 at 2.92 Å) and 4 Au at 3.39 Å [YSe₆ octahedron, angles 84 to 96°]", "Au": "4 Se (2 at 2.58 and 2 at 2.66 Å) and 4 Y at 3.39 Å [AuSe₄ tetrahedron, angles 102 to 112°]", "Se1": "2 Au at 2.66 Å, 2 Y at 2.92 Å and 2 Sr at 3.09 Å", "Se2": "1 Au at 2.58 Å, 2 Y at 2.91 Å and 3 Sr (2 at 3.23 and 1 at 3.58 Å)"}, "lowest_mixture_of_other_formulas": [{"formula": "SrY2Se4", "space_group": "Pnma", "share_of_atoms": 0.583, "formation_energy_eV_per_atom": -2.282, "structure_is_from": "the Materials Project"}, {"formula": "AuSe", "space_group": "C2/m", "share_of_atoms": 0.167, "formation_energy_eV_per_atom": -0.088, "structure_is_from": "the Materials Project"}, {"formula": "SrSe", "space_group": "Fm-3m", "share_of_atoms": 0.167, "formation_energy_eV_per_atom": -2.388, "structure_is_from": "the Materials Project"}, {"formula": "Au", "share_of_atoms": 0.083}], "energy_above_that_mixture_meV_per_atom": 50}, "structure": {"cell": {"a": 4.124, "b": 13.713, "c": 10.616}, "sites": [["Sr", "4c", 0, 0.2426, 0.25], ["Y", "4a", 0, 0, 0], ["Au", "4c", 0, 0.5334, 0.25], ["Se", "4c", 0, 0.9109, 0.25], ["Se", "8f", 0, 0.3566, 0.5533]], "relaxed_in": "r²SCAN+rVV10", "before_relaxation": {"source": "a calculated one from the Alexandria database", "space_group": "Cmcm", "cell": {"a": 4.161, "b": 13.893, "c": 10.746}, "sites": [["Sr", "4c", 0, 0.2413, 0.25], ["Y", "4a", 0, 0, 0], ["Au", "4c", 0, 0.5324, 0.25], ["Se", "4c", 0, 0.9099, 0.25], ["Se", "8f", 0, 0.3575, 0.5535]]}}, "notes_on_the_results": {"notes": ["Through its 8 Se, Sr shares faces with 2 Sr, edges with 4 Sr, 6 Y and 3 Au, and corners with 4 Y and 4 Au. Through its 6 Se, Y shares edges with 6 Sr, 2 Y and 4 Au, and corners with 4 Sr and 2 Y (Y–Se–Y 131°). Through its 4 Se, Au shares edges with 3 Sr and 4 Y, and corners with 4 Sr and 2 Au (Au–Se–Au 102°).", "No moments survive from a start with parallel spins.", "The band gap is direct, at Γ."], "on_the_method": {"known_error": "On compounds with a large volume per atom in our tests, it missed measured formation enthalpies by 0.06 eV per atom and volumes by 1.7% on average. Its competing phases and elements may have used any of our builds. Put on one zero, their energies agreed within 0.13 meV per atom in nine of ten, but about one magnetic run in fifty ended in another state."}}, "run_times": {"relaxation_and_ground_state": ["The learned potential PET-MAD, first guess at the structure, which DFT may not use (12 atoms): 14 s on 4 vCPUs (AMD EPYC).", "r²SCAN+rVV10 single point, 3 runs (12 atoms): from 11 s (24 k-points) to 23 s (144 k-points) on 4 vCPUs (AMD EPYC), summing to 57 s.", "r²SCAN+rVV10 relaxation (12 atoms, 48 k-points, 6 steps): 11 s on 16 vCPUs (AMD EPYC).", "r²SCAN+rVV10 single point with band energies (12 atoms, 48 k-points, bands at 52 k-points): 12 s on 16 vCPUs (AMD EPYC).", "r²SCAN+rVV10 single point with band energies (12 atoms, 48 k-points, bands at 4 k-points): 9 s on 4 vCPUs (AMD EPYC).", "r²SCAN+rVV10+SOC single point with band energies (12 atoms, 24 k-points, bands at 8 k-points): 11 s on 16 vCPUs (AMD EPYC).", "Together these used 14 vCPU-minutes."]}}